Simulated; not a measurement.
{"formula": "Ac2AlRhO6", "space_group": "Fm-3m", "property": "relaxed structure and formation energy", "method": {"name": "r²SCAN", "program": "dft", "known_error": "On oxides and halides in our tests, it missed measured formation enthalpies by 0.07 eV per atom and volumes by 1% on average."}, "notes": ["A learned potential took the relaxation's first steps, and DFT finished it. No distortion of lower symmetry was looked for, except any that an order of spins or orbitals brings, so the crystal may be unstable against one.", "The values with spin–orbit coupling rest on a further run, with no atom moved. All the others leave it out.", "The hull is built from a list of measured and predicted phases of these elements, in the same method. Most of those were relaxed by a learned potential and then loosely by DFT, which in a few left the potential's cell as it was.", "In our tests the cohesive energies of 22 transition metals missed by 0.4 eV per atom on average, and a compound carries its elements' errors in proportion.", "The formation energy is relative to fcc Al, fcc Rh, fcc Ac and O₂ molecules.", "Our list of phases has no other structure of this formula, so none was compared.", "Actinium has no stable isotope, so this crystal is radioactive.", "In our tests on compounds of Rh, Ir, Pd, Pt or Au with oxygen or a halogen, the gap in r²SCAN was typically 30 to 50% narrower than HSE06's, which may itself be too wide."], "values": {"formation_energy_eV_per_atom": -2.969, "energy_above_hull_meV_per_atom": 8, "cohesive_energy_eV_per_atom": 6.28, "band_gap_eV": 1.62, "gap_is_direct": true, "least_direct_gap_eV": 1.62, "density_g_per_cm3": 9.31, "volume_Å3_per_atom": 12.13, "magnetic_order": "none", "formation_energy_with_spin_orbit_eV_per_atom": -2.964, "band_gap_with_spin_orbit_eV": 1.56, "least_direct_gap_with_spin_orbit_eV": 1.56, "dimensions_of_bonding": 3, "is_polar": false, "nearest_neighbours_Å": {"Al–O": 1.9, "Rh–O": 2.03, "Ac–O": 2.78}, "neighbours": {"Al": "6 O at 1.90 Å [AlO₆ octahedron]", "Rh": "6 O at 2.03 Å [RhO₆ octahedron]", "Ac": "12 O at 2.78 Å [AcO₁₂ cuboctahedron]", "O": "1 Al at 1.90 Å, 1 Rh at 2.03 Å (Al–O–Rh 180°) and 4 Ac at 2.78 Å"}, "shortest_distances_of_other_pairs_Å": {"Al–Ac": 3.4, "Rh–Ac": 3.4, "Al–Rh": 3.93, "Ac–Ac": 3.93}, "lowest_mixture_of_other_formulas": [{"formula": "AcRhO3", "space_group": "Pnma", "share_of_atoms": 0.5, "formation_energy_eV_per_atom": -2.356, "structure_is_by_analogy": true}, {"formula": "AcAlO3", "space_group": "Pm-3m", "share_of_atoms": 0.5, "formation_energy_eV_per_atom": -3.597, "structure_is_from": "the Materials Project"}], "energy_above_that_mixture_meV_per_atom": 8}, "structure": {"cell": {"a": 7.857}, "sites": [["Al", "4a", 0, 0, 0], ["Rh", "4b", 0.5, 0.5, 0.5], ["Ac", "8c", 0.25, 0.25, 0.25], ["O", "24e", 0.2413, 0, 0]], "relaxed_in": "r²SCAN", "before_relaxation": {"source": "a calculated one from the Alexandria database", "space_group": "Fm-3m", "cell": {"a": 7.916}, "sites": [["Al", "4a", 0, 0, 0], ["Rh", "4b", 0.5, 0.5, 0.5], ["Ac", "8c", 0.25, 0.25, 0.25], ["O", "24e", 0.2408, 0, 0]]}}, "notes_on_the_results": {"notes": ["Through its 6 O, Al shares faces with 8 Ac, and corners with 6 Rh. Through its 6 O, Rh shares faces with 8 Ac, and corners with 6 Al. Through its 12 O, Ac shares faces with 4 Al, 4 Rh and 6 Ac, and corners with 12 Ac.", "No moments survive from a start with parallel spins.", "The band gap is direct, at X."]}, "run_times": {"relaxation_and_ground_state": ["The learned potential PET-MAD, first guess at the structure, which DFT may not use (10 atoms): 15 s on 4 vCPUs (AMD EPYC).", "r²SCAN single point, 3 runs (10 atoms): from 4 s (4×4×4 k-mesh) to 11 s (4×4×4 k-mesh, spin-polarised) on 4 vCPUs (Intel Xeon), summing to 25 s.", "r²SCAN relaxation (10 atoms, 4×4×4 k-mesh, 4 steps): 11 s on 4 vCPUs (Intel Xeon).", "r²SCAN single point with band energies, 2 runs (10 atoms, 4×4×4 k-mesh): 7 s (bands at 4 k-points) and 11 s (bands at 33 k-points) on 4 vCPUs (Intel Xeon).", "r²SCAN+SOC single point with band energies (10 atoms, 4×4×4 k-mesh, bands at 7 k-points): 40 s on 4 vCPUs (Intel Xeon).", "Together these used 7.3 vCPU-minutes."]}}